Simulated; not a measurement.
{"formula": "CuMn2O6", "space_group": "P-31m", "property": "magnetocrystalline anisotropy and orbital moments", "method": {"name": "r²SCAN with spin–orbit coupling, by second variation with a local stand-in for r²SCAN's exchange–correlation kernel in the spins' response", "program": "dft", "known_error": "On 20 ferromagnetic metals in our tests, given their measured structures and orders, it had the measured easy direction for 15 and the anisotropy constant within a factor of two for 10, but another order can reverse its sign."}, "notes": ["The finest k-mesh has 4,096 points, with 58 empty bands and a smearing of 0.1 eV.", "In the calculated order, spins are parallel out to 2.80 Å, and opposed in all of the Cu–Mn pairs at 3.49 Å and in none of the Cu–Cu pairs at 4.16 Å. The real crystal's pattern can be another.", "The remaining notes are on the crystal's structure and ground state.", "r²SCAN+U can choose the wrong magnetic order, or give one to a crystal that really has none."], "caution": "The crystal's structure or ground state is in some doubt; see the notes after the results.", "values": {"anisotropy_constant_MJ_per_m3": null}, "structure": {"cell": {"a": 4.856, "c": 4.164}, "sites": [["Cu", "1a", 0, 0, 0], ["Mn", "2d", "1/3", "2/3", 0.5], ["O", "6k", 0.3539, 0, 0.2552]], "relaxed_in": "r²SCAN+U (U = 3 eV on Cu and 1.7 eV on Mn)", "starting_structure": "a calculated one, made by putting other elements into a structure from the Materials Project or the Crystallography Open Database and relaxing it with the learned potential PET-OMat"}, "ground_state": {"method": "r²SCAN+U", "program": "dft", "energy_above_hull_meV_per_atom": 151, "magnetic_order": "ferrimagnetic"}, "notes_on_the_results": {"notes": ["None of the figures below is given as a value, since it is an oxide or a halide that comes out as a metal, which is often false and then spoils the anisotropy.", "Spin–orbit coupling is added to the collinear state by second variation. In r²SCAN the spin moments within atomic spheres are Cu −0.90; Mn 2.33; O −0.14 and −0.43 μB. This calculation leaves out the U, so its moments and gap differ from the ground state's. The net spin moment gives μ₀M = 0.41 T. The magnetic atoms are taken to be those of Cu and Mn.", "The easiest direction comes out as [−0.26 0 1]. Spins along [120] cost 0.076 meV per magnetic atom more, and along [1 0 0.36], the hardest, 0.138. The barrier between the first two is K = 0.43 MJ/m³, to within about 0.07 from the k-points and their smearing. The order has less symmetry than the crystal, and these directions are for one of its domains.", "Orbital moments within atomic spheres, in second variation, with the spins along [−0.26 0 1] and then along [120], and positive where parallel to the atom's spin: Cu 0.066 and 0.063; Mn −0.015 and −0.015 μB.", "The remaining notes are on the crystal's structure and ground state.", "In its magnetic order, a distortion strains the crystal by up to 2.7% and shifts atoms by up to 0.07 Å, which is averaged out in the structure that is given.", "The crystal comes out as a metal with its U, which suits insulators: a U favours moments, and an order of charges or orbitals that would open a gap can be missed."]}, "run_times": {"this_property": ["r²SCAN single point with force-theorem magnetic anisotropy, 2 runs (9 atoms, 512 k-points, spin-polarised): 43 s and 1.8 min (4,096-point k-mesh for the non-self-consistent bands) on 16 vCPUs (AMD EPYC).", "pymatgen, Ewald sums of magnetic dipoles: 1 s on 4 vCPUs (AMD EPYC).", "Together these used 41 vCPU-minutes."]}}